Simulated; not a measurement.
{"formula": "LaZnAs2", "space_group": "P4/nmm", "property": "electric field gradients and quadrupole couplings", "method": {"name": "r²SCAN", "program": "dft", "known_error": "In our tests on 74 crystals, 83 quadrupole couplings of various elements lay typically 10% from the measured ones, and within 25% four times in five, though small ones can be far off."}, "notes": ["The gradients are for atoms at rest. Vzz is the tensor's principal value of largest size. A coupling is the size of eQVzz/h, for the isotope's tabulated quadrupole moment Q (Stone, IAEA, INDC(NDS)-0833, 2021). A site's number counts its element's sites in the structure's order."], "caution": "Some of these results are doubtful; see the notes after them.", "values": {"sites": {"La": {"Vzz_1e21_V_per_m2": -1.05, "asymmetry": 0.0, "isotope": "139La", "quadrupole_coupling_size_MHz": 5.24, "highest_NQR_line_MHz": 1.12}, "Zn": {"Vzz_1e21_V_per_m2": -1.21, "asymmetry": 0.0, "isotope": "67Zn", "quadrupole_coupling_size_MHz": 3.58, "highest_NQR_line_MHz": 1.07}, "As1": {"Vzz_1e21_V_per_m2": -24.5, "asymmetry": 0.0, "Vzz_axis": "along c", "isotope": "75As", "quadrupole_coupling_size_MHz": 184, "highest_NQR_line_MHz": 92.1}, "As2": {"Vzz_1e21_V_per_m2": 0.11, "asymmetry": 0.0, "Vzz_axis": "along c", "isotope": "75As", "quadrupole_coupling_size_MHz": 0.802, "highest_NQR_line_MHz": 0.401}}}, "structure": {"origin_choice": 2, "cell": {"a": 4.156, "c": 10.322}, "sites": [["La", "2c", 0.25, 0.25, 0.284], ["Zn", "2a", 0.75, 0.25, 0], ["As", "2b", 0.75, 0.25, 0.5], ["As", "2c", 0.25, 0.25, 0.8522]], "relaxed_in": "r²SCAN", "starting_structure": "a calculated one from the Alexandria database"}, "ground_state": {"method": "r²SCAN", "program": "dft", "energy_above_hull_meV_per_atom": 134, "magnetic_order": "none"}, "notes_on_the_results": {"notes": ["At As2, a coarser mesh of k-points changes the gradient by 24%.", "By Löwdin's projections, As1's p orbital along the axis of Vzz holds 1.37 electrons, and the two across it 1.05 each on average; As2's p orbital along the axis of Vzz holds 1.45 electrons, and the two across it 1.43 each on average. These counts move charge from anions to cations, so they compare only between sites with like neighbours, and to about 0.03 electron. In our tests such counts followed large changes of a gradient, but not always those of about 10%.", "At La and Zn, a coarser mesh of k-points may change the gradient by up to a quarter, or by 0.04 × 10²¹ V/m² where it is small."]}, "run_times": {"this_property": ["r²SCAN single point with electric field gradients (8 atoms, 2,250 k-points): 19 s on 16 vCPUs (Intel Xeon).", "r²SCAN single point with electric field gradients (8 atoms, 1,024 k-points): 42 s on 4 vCPUs (Intel Xeon).", "r²SCAN single point (8 atoms, 486 k-points): 32 s on 4 vCPUs (Intel Xeon).", "Together these used 10 vCPU-minutes."]}}